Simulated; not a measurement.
{"formula": "MgTiAu2", "space_group": "Pmmm", "property": "magnetic ground state among collinear orders", "method": {"name": "r²SCAN", "program": "dft", "known_error": "On metals with no moment on V to Ni or in an f shell in our tests, it told rightly whether a magnet has a net moment or is an antiferromagnet in 4 of 7, gave moments to 7 of 18 that have no magnetic order, and made weak magnets' moments several times too large. Its competing phases and elements may have used any of our builds. Put on one zero, their energies agreed within 0.13 meV per atom in nine of ten, but about one magnetic run in fifty ended in another state."}, "notes": ["The moments are spins alone, and a site's is that within a sphere whose radius is about 0.4 of its atom's shortest bond.", "The values with spin–orbit coupling rest on a further run, with no atom moved and the spins started along c. All the others leave it out.", "The polarisation is averaged over about 0.1 eV.", "r²SCAN can give a metal moments that are too large, or that the real one lacks, and can choose the wrong order."], "caution": "Some of these results are doubtful; see the notes after them.", "structure": {"cell": {"a": 3.1, "b": 6.357, "c": 6.989}, "sites": [["Mg", "2m", 0, 0.2345, 0], ["Ti", "2n", 0, 0.279, 0.5], ["Au", "2s", 0.5, 0, 0.2782], ["Au", "2t", 0.5, 0.5, 0.2302]], "relaxed_in": "r²SCAN", "starting_structure": "a calculated one from the Alexandria database"}, "values": {"magnetic_order": "ferromagnetic", "kind_of_order_is_decided_in_this_method": false, "net_moment_μB_per_formula_unit": 0.99, "magnetisation_T": 0.17, "site_moments_μB": {"Ti": 0.78}, "spin_polarisation_at_fermi_level_percent": 18, "with_spin_orbit": {"sizes_of_spin_moments_μB": {"Ti": 0.75}, "net_spin_moment_μB_per_formula_unit": 0.95}, "without_it_on_the_same_k_points": {"sizes_of_spin_moments_μB": {"Ti": 0.77}, "net_spin_moment_μB_per_formula_unit": 0.97}, "list_of_orders": [{"order": "parallel spins", "energy_meV_per_magnetic_atom": 0}, {"order": "spins opposed in none of the Ti–Ti pairs at 3.10 Å, none at 4.38 Å and all at 7.19 Å", "energy_meV_per_magnetic_atom": 11.7}, {"order": "spins opposed in 1/4 of the Ti–Ti pairs at 3.10 Å, half at 4.38 Å and none at 7.19 Å", "energy_meV_per_magnetic_atom": 32}, {"order": "spins opposed in half of the Ti–Ti pairs at 3.10 Å, half at 4.38 Å and none at 7.19 Å", "energy_meV_per_magnetic_atom": 51}, {"order": "spins opposed in all of the Ti–Ti pairs at 3.10 Å, none at 4.38 Å and none at 7.19 Å", "energy_meV_per_magnetic_atom": 135}]}, "ground_state": {"method": "r²SCAN", "program": "dft", "energy_above_hull_meV_per_atom": 22}, "notes_on_the_results": {"notes": ["By their coarse meshes of k-points, the list's energies can be several meV off.", "The crystal's relaxation began in space group P4/mmm with 4 atoms in the primitive cell, and didn't keep that symmetry.", "The magnetic order is undecided, since the lowest states are too close to rank with confidence. One of them has opposed spins and no net moment, and the values are for another.", "This is the lowest state found from nine collinear starts. The list's distances and energies, per Ti, are from rougher runs with fewer k-points, on the structure to which parallel spins first relaxed. With the two compared states relaxed and with the full k-points, the best other state (spins opposed in 1/4 of the pairs at 3.10 Å, half at 4.38 Å and none at 7.19 Å) lies 1.9 meV per Ti higher. The best other state turns over less often than the simplest orders do, as with two layers up and two down, or unevenly, as with one spin in four. Against parallel spins, the lowest of the simplest lies at +26 meV per Ti with the full k-points. The list leaves out further states, from +70 up.", "Parallel spins gain 14.9 meV per Ti by a distortion that changes the crystal's symmetry, to which an opposed order led, and the comparison allows for that."]}}